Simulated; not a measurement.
{"what": "The least recoil energy that knocks HfCl off a surface, as in sputtering and in the ion step of plasma atomic layer etching", "surface": "bare monoclinic HfO₂(-111), then modified (added HCl: 4 in the cell, or 3.1 per nm²)", "kick": "It's given to the group HfCl, led by its Hf, along the outward normal. All its atoms get the same velocity, whereas a real collision usually hits one. Of a recoil of the Hf alone, only 83% would be the motion of the group as a whole, so its threshold could be quite different.", "series": "Other records change the material, its ending, the modifier, its coverage, the kicked atoms or the angle.", "method": "Born–Oppenheimer molecular dynamics in plane-wave PAW DFT, with r²SCAN in VASP, a cutoff of 400 eV and no dipole correction. It has Γ alone, Gaussian smearing of 0.08 eV, whose free energy it follows, and the PAW files Cl, H, Hf_pv and O.", "search": "The kicked atoms are given one common velocity, and the rest start still, at 0 K. Velocity Verlet moves them on VASP's forces, with no thermostat and a time step that keeps each move under about 0.1 Å. As bonds stretch, the electrons are solved again from spin-polarised starts, and a lower state is taken. A trial near the threshold then goes back to about where that state became the lower. The energy that it still gains is added to the outward motion of the kicked atoms and their ligands. A trial ends once the leading atom has turned back, or has come clear, with whatever it carries, by 2.5 Å more than the covalent radii's sum and at least 4 Å, or by 0.8 Å less once it's over the whole slab and pulled by under 0.2 eV/Å. One that does neither in 1.6 ps or 700 steps, or that nears the slab's next image, counts as not leaving. One that is clear counts as leaving if it has energy to spare. That is its kinetic energy along the normal, less the binding that remains and the numerical drift of the total energy, of which a hot molecule, or one with atoms that weren't kicked, is charged only its rise's share. The binding comes from the slab and the fragment calculated apart, each neutral and as it stands. Kicks are tried until one that takes it off and one that doesn't lie within 6%. That assumes that a stronger kick never does less, which can fail where the atom runs into others or can take them with it. Where that seemed likely, a weaker kick was tried too.", "limits": "This is one site and one direction, and counts only the first flight. What leaves is taken to be neutral, and the electrons stay in their lowest state that was found. Their total spin is free to change, which a real flight may be too quick for, and would then cost more. There are no vibrations, which would spread the threshold, and no spin–orbit coupling, which would lower it for a heavy open-shell atom. It isn't the ion energy at which sputtering begins, since an ion passes on only part of its energy, and that has to be turned outwards.", "check_against_measurements": "Three thresholds in r²SCAN were checked against electron-beam damage. A threshold's largest part is the energy to free an atom, which was checked by 24 elements' cohesive energies, without zero-point or spin–orbit terms. In r²SCAN those are a mean of 0.36 eV (6%) off, and the differences between elements 0.51 eV (25%), of which 94% have the right sign. The three thresholds meet the marks that were set beforehand, and those differences miss theirs, of 20%. Neither check has a surface of this sort, so it's unchecked.", "slab": "Hf₃₆Cl₄H₄O₇₂, over 131 Å². The slab was cut from the bulk crystal, with 3 trilayers, of which the lowest is held. Its back is bare and relaxed. The modified layer is the lowest, in r²SCAN+rVV10 in our DFT code, of those that learned potentials proposed after 7,589 trial structures. A plasma leaves a layer that is less ordered, and often thicker. Its lattice is r²SCAN+rVV10's, from our DFT code. Its free atoms were relaxed in r²SCAN in VASP, to a largest force of 0.04 eV/Å.", "threshold_in_r²SCAN": {"eV": 25.1, "between_eV": [24.03, 25.35], "found": "where the spare energy vanishes, by interpolation", "the_Hf_leaves_just_above_it_as": "HfClO₂", "note": "After a kick of 24.03 eV, HfClO₂ comes clear, but too slowly along the normal to get away. It then still has 1.6 eV of sideways motion, and wasn't followed further, so it might bounce off, and a kick under this threshold remove it in the end."}, "the_kicked_atoms": {"about": "In r²SCAN, before the kick. Bonds are judged by distance, up to 1.25 times the covalent radii's sum, but none is counted between a compound's cations, and only one for an H on a non-metal. Bader's charges scatter by about 0.1 e between like atoms.", "kicked_mass_Da": 213.9, "depth_of_the_Hf_under_the_highest_atom_Å": 2.47, "bonds_to_the_rest_Å": {"Hf–O": [2.03, 2.03, 2.05, 2.06, 2.21]}, "bonds_within_the_group_Å": {"Hf–Cl": [2.5]}, "Bader_charges_e": {"the_kicked_Hf": 2.57, "the_whole_group": 1.88, "mean_of_the_atoms_that_hold_it": {"O": -1.3}}, "the_slab's_gap_on_these_k_points_eV": 4.46}, "frozen_removal_energy": {"about": "The energy to take the kicked atoms far away with every atom frozen, theirs and the slab's, as single points on the r²SCAN structure. The slab and the free atoms are each neutral, and each the lowest that a few starting spins led to. The other methods start from r²SCAN's electronic states, and only rVV10 has long-range dispersion. Nothing relaxes, so it's more than a desorption energy.", "eV": {"r²SCAN": 20.14, "r²SCAN+rVV10": 20.6, "PBEsol": 20.0, "RPBE": 17.6, "HSE06": 20.15}, "the_methods": "agree that it costs energy", "spread_eV": 3.0, "spread_%_of_r²SCAN's": 14.9, "moments_in_r²SCAN_μB": {"free HfCl": 1, "the slab that is left": 3.0}}, "trials_in_r²SCAN": [{"kick_eV": 24.03, "outcome": "HfClO₂ comes clear, but would fall back", "after_fs": 409, "steps_calculated": 273, "highest_rise_of_the_group's_centre_Å": 6.71, "binding_that_remains_eV": 1.13, "spare_eV": -0.9, "gained_by_changes_of_spin_state_eV": 0.02, "drift_of_the_total_energy_%_of_the_kick": 3.3}, {"kick_eV": 25.35, "outcome": "HfClO₂ leaves", "after_fs": 319, "steps_calculated": 213, "highest_rise_of_the_group's_centre_Å": 7.03, "kinetic_energy_along_the_normal_eV": 2.0, "binding_that_remains_eV": 1.55, "spare_eV": 0.21, "gained_by_changes_of_spin_state_eV": 0.02, "drift_of_the_total_energy_%_of_the_kick": 2.7}, {"kick_eV": 26.74, "outcome": "HfClO₂ leaves", "after_fs": 240, "steps_calculated": 160, "highest_rise_of_the_group's_centre_Å": 6.46, "kinetic_energy_along_the_normal_eV": 3.71, "binding_that_remains_eV": 1.52, "spare_eV": 1.91, "drift_of_the_total_energy_%_of_the_kick": 2.3}, {"kick_eV": 28.49, "outcome": "HfClO₂ leaves", "after_fs": 225, "steps_calculated": 150, "highest_rise_of_the_group's_centre_Å": 6.64, "kinetic_energy_along_the_normal_eV": 5.31, "binding_that_remains_eV": 1.51, "spare_eV": 3.51, "drift_of_the_total_energy_%_of_the_kick": 2.1}], "the_slowest_flight_that_left": {"about": "In r²SCAN, after the kick of 25.35 eV. The rise, the kinetic energy and the pull are along the normal, for the centre of mass of the kicked atoms with any ligands that hung on them, less any that have broken away. Their moment is that within the PAW spheres, which hold only part of it.", "columns": ["fs", "rise_Å", "kinetic_energy_eV", "the_cell's_potential_energy_eV", "pull_back_eV_per_Å", "moment_μB"], "rows": [[11.8, 0.56, 23.65, 1.57, 4.9, 0.0], [22.3, 1.03, 20.95, 3.44, 6.37, 0.0], [34.3, 1.53, 17.55, 5.59, 7.14, 0.0], [47.8, 2.04, 13.84, 8.52, 7.39, 0.0], [62.8, 2.53, 10.3, 9.94, 6.65, 0.0], [80.8, 3.04, 7.95, 12.39, 2.11, 0.0], [98.8, 3.51, 7.18, 13.38, 2.4, 0.0], [119.8, 4.01, 5.7, 13.71, 2.1, 0.0], [143.8, 4.52, 3.98, 15.71, 4.73, 0.0], [173.8, 5.02, 2.64, 15.89, 0.4, 0.0], [205.3, 5.51, 2.77, 16.93, 0.45, 0.0], [238.3, 6.01, 2.39, 17.04, 0.57, 0.0], [277.3, 6.51, 1.52, 17.88, -1.89, 0.02], [317.8, 7.01, 1.74, 17.41, -0.56, 0.01]], "hardest_pull_eV_per_Å": 7.39, "at_a_rise_of_Å": 2.04, "as_HfClO₂_comes_clear": {"angle_from_the_normal_deg": 36, "kinetic_energy_of_its_sideways_motion_eV": 1.06, "kinetic_energy_of_its_rotation_and_vibration_eV": 2.09, "kinetic_energy_of_the_slab_eV": 3.48, "largest_move_of_an_atom_of_the_slab_Å": 1.31}}, "tests_of_the_method": {"The frozen removal energy in r²SCAN on a shifted 2×2 mesh": {"eV": 20.15, "difference_eV": 0.01, "difference_%": 0.1}}, "structure": {"about": "In Å, with atoms counted from 0.", "cell": [[11.87, 0.0, 0.0], [-4.945, 11.033, 0.0], [0.0, 0.0, 24.1]], "symbols": ["O", "O", "O", "O", "O", "O", "O", "O", "O", "Hf", "Hf", "Hf", "O", "O", "O", "Hf", "Hf", "Hf", "Hf", "Hf", "Hf", "O", "O", "O", "Hf", "Hf", "Hf", "O", "O", "O", "O", "O", "O", "O", "O", "O", "O", "O", "O", "O", "O", "O", "O", "O", "O", "Hf", "Hf", "Hf", "O", "O", "O", "Hf", "Hf", "Hf", "Hf", "Hf", "Hf", "O", "O", "O", "Hf", "Hf", "Hf", "O", "O", "O", "O", "O", "O", "O", "O", "O", "O", "O", "O", "O", "O", "O", "O", "O", "O", "Hf", "Hf", "Hf", "O", "O", "O", "Hf", "Hf", "Hf", "Hf", "Hf", "Hf", "O", "O", "O", "Hf", "Hf", "Hf", "O", "O", "O", "O", "O", "O", "O", "O", "O", "Cl", "H", "Cl", "H", "Cl", "Cl", "H", "H"], "positions": [[-3.286, 10.529, 2.0], [2.319, 6.852, 2.0], [7.924, 3.174, 2.0], [4.985, 4.093, 2.448], [10.59, 0.416, 2.448], [-0.62, 7.771, 2.448], [4.385, 0.5, 2.553], [5.045, 7.855, 2.553], [-1.22, 4.177, 2.553], [-1.768, 9.662, 2.904], [3.837, 5.984, 2.904], [9.442, 2.306, 2.904], [2.559, 4.306, 2.949], [8.164, 0.628, 2.949], [-3.046, 7.983, 2.949], [3.79, 2.556, 3.16], [4.451, 9.911, 3.16], [-1.815, 6.234, 3.16], [0.645, 3.773, 3.445], [6.25, 0.095, 3.445], [6.91, 7.45, 3.445], [1.771, 1.988, 3.136], [2.431, 9.343, 3.136], [8.036, 5.665, 3.136], [0.579, 0.316, 3.425], [1.239, 7.671, 3.425], [6.844, 3.994, 3.425], [5.826, 2.098, 3.943], [6.486, 9.454, 3.943], [0.221, 5.776, 3.943], [0.09, 9.564, 4.154], [5.695, 5.886, 4.154], [-0.571, 2.208, 4.154], [-2.697, 10.416, 4.492], [2.908, 6.738, 4.492], [8.513, 3.06, 4.492], [3.74, 2.923, 5.126], [4.404, 10.273, 5.109], [-1.878, 6.578, 5.134], [1.043, 3.853, 5.508], [6.634, 0.174, 5.487], [7.309, 7.518, 5.497], [0.247, 0.295, 5.743], [0.891, 7.627, 5.731], [6.501, 3.961, 5.728], [5.49, 2.023, 6.031], [6.168, 9.377, 6.016], [-0.146, 5.721, 6.053], [4.207, 0.425, 6.152], [4.883, 7.788, 6.153], [-1.395, 4.106, 6.192], [0.36, 9.609, 6.253], [5.986, 5.939, 6.271], [-0.276, 2.284, 6.29], [-2.679, 10.874, 6.47], [2.942, 7.207, 6.452], [8.529, 3.518, 6.471], [-1.564, 9.043, 6.555], [4.058, 5.365, 6.568], [9.67, 1.685, 6.577], [2.821, 3.775, 6.768], [8.372, 0.121, 6.702], [-2.812, 7.453, 6.79], [1.787, 1.871, 7.094], [2.429, 9.199, 7.019], [8.022, 5.51, 7.082], [1.633, 5.599, 7.266], [7.247, 1.937, 7.248], [-3.983, 9.269, 7.258], [4.484, 2.802, 7.602], [5.107, 10.187, 7.566], [-1.12, 6.563, 7.645], [0.454, 10.155, 8.255], [6.002, 6.45, 8.302], [-0.178, 2.837, 8.319], [-2.373, 10.922, 8.559], [3.292, 7.288, 8.544], [8.868, 3.574, 8.59], [2.646, 3.828, 8.965], [8.022, 0.036, 8.803], [-3.239, 7.381, 8.898], [1.462, 1.712, 9.201], [2.139, 9.124, 9.153], [7.723, 5.407, 9.212], [0.178, 0.177, 9.208], [0.884, 7.533, 9.342], [6.449, 3.809, 9.305], [1.898, 5.751, 9.326], [7.679, 2.023, 9.418], [-3.59, 9.401, 9.42], [4.59, 3.02, 9.649], [5.151, 10.624, 9.488], [-1.125, 6.95, 9.741], [5.769, 1.376, 9.828], [6.348, 8.868, 9.841], [0.109, 5.107, 9.818], [-0.628, 10.789, 9.79], [5.006, 7.343, 9.786], [-1.296, 3.525, 9.849], [-1.576, 8.961, 9.927], [3.491, 6.091, 10.694], [9.707, 1.531, 9.942], [3.282, 1.562, 10.172], [3.899, 9.102, 10.228], [-2.343, 5.36, 10.183], [0.366, 2.556, 10.823], [0.964, 9.832, 10.812], [6.472, 6.201, 10.806], [8.516, 10.454, 11.701], [0.687, 9.097, 11.404], [4.633, 3.77, 12.029], [3.71, 5.463, 11.422], [-0.423, 7.198, 12.12], [8.22, 3.135, 11.659], [6.298, 5.564, 11.52], [0.379, 2.045, 11.644]], "held_atoms": [0, 1, 2, 3, 4, 5, 6, 7, 8, 9, 10, 11, 12, 13, 14, 15, 16, 17, 18, 19, 20, 21, 22, 23, 24, 25, 26, 27, 28, 29, 30, 31, 32, 33, 34, 35], "kicked_atoms": [90, 110], "direction_of_the_kick": [0, 0, 1], "moves_of_over_0.2_Å_by_the_end_of_the_trial_at_25.35_eV": {"O 64": [-0.07, -0.03, 0.29], "O 66": [-0.07, 0.21, 0.03], "O 72": [-0.11, 0.13, 0.34], "O 74": [-0.11, -0.2, 0.06], "O 75": [0.42, 0.81, 0.94], "O 78": [-0.19, -0.03, -0.1], "O 80": [-0.21, -0.03, 0.03], "Hf 81": [0.06, 0.25, 0.04], "Hf 82": [-0.13, 0.17, 0.19], "O 84": [0.14, -0.07, 0.18], "O 85": [0.02, 0.07, 0.29], "O 86": [0.22, -0.12, 0.27], "Hf 88": [0.37, 0.14, -0.14], "Hf 89": [-0.24, -0.12, 0.15], "Hf 90": [0.77, -1.78, 7.23], "O 93": [-1.87, 0.76, 6.55], "O 94": [-0.09, 0.01, 0.38], "Hf 96": [-0.13, -0.36, 0.45], "Hf 98": [0.19, 0.01, 0.2], "O 99": [-0.12, -0.05, -0.35], "O 100": [-0.03, -0.27, -0.08], "O 101": [0.27, 0.02, -0.03], "O 102": [3.3, -0.87, 5.44], "O 105": [0.35, 0.05, 0.14], "O 106": [0.17, 0.5, 0.3], "Cl 108": [0.3, -0.44, 0.16], "H 109": [0.71, 0.92, 0.59], "Cl 110": [0.29, -4.58, 6.03], "H 111": [0.11, -0.35, -0.25], "Cl 112": [-0.5, 0.28, 0.09], "Cl 113": [0.38, -0.04, 0.04], "H 114": [0.26, 0.33, 0.24]}}, "run_times": ["r²SCAN relaxation in VASP (116 atoms): 777 s on 32 vCPUs (Intel Xeon).", "single point in VASP (r²SCAN), 8 runs (112 to 116 atoms): 130 to 1,084 s each on 32 vCPUs (AMD EPYC, Intel Xeon).", "single points of a free atom or molecule in VASP, in several spin states (r²SCAN), 5 runs (2 to 4 atoms): 160 to 925 s each on 16 vCPUs (AMD EPYC, Intel Xeon).", "a leg of a r²SCAN trajectory in VASP, 15 runs (116 atoms): 1,888 to 5,578 s each on 32 vCPUs (AMD EPYC, Intel Xeon).", "single points in VASP (r²SCAN, r²SCAN+rVV10, PBEsol, RPBE), 2 runs (114 to 116 atoms): 281 to 917 s each on 32 vCPUs (AMD EPYC).", "single points of a free atom or molecule in VASP, in several spin states (r²SCAN, r²SCAN+rVV10, PBEsol, RPBE) (2 atoms): 260 s on 16 vCPUs (Intel Xeon).", "r²SCAN single point in VASP, with Bader's charges by critic2 (116 atoms): 242 s on 32 vCPUs (AMD EPYC).", "single points in VASP (r²SCAN, HSE06), 2 runs (114 to 116 atoms): 793 to 2,612 s each on 32 vCPUs (AMD EPYC).", "single points of a free atom or molecule in VASP, in several spin states (r²SCAN, HSE06) (2 atoms): 196 s on 16 vCPUs (Intel Xeon)."]}